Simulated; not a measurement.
{"formula": "Ca3CoIrO6", "space_group": "C2/c", "property": "Bader charges", "method": {"name": "r²SCAN+U (U = 2.3 eV on Co), with Bader's analysis of the density", "program": "our DFT code", "known_error": "In our tests on over 100 crystals, our DFT code's and VASP's mean charges of an element differed by 0.01 e in the median, and by about 0.3 e at most, in perchlorates, where our DFT code's match a calculation with all the electrons."}, "notes": ["A Bader charge is not an oxidation state: in a salt it's usually smaller, and in an alloy it also counts how the atoms share the space.", "Our own script averages the atoms' charges, and gives any maximum of the density on a bond between two like atoms of a non-metal or metalloid to those atoms.", "The values leave out spin–orbit coupling.", "The remaining notes are on the crystal's structure and ground state.", "With spin–orbit coupling a gap in r²SCAN+U is usually too narrow, so it needn't be nearer the real one than the gap without.", "The magnetic orders were compared without spin–orbit coupling, which is strong on Ir, and can change which is lowest.", "r²SCAN+U can choose the wrong magnetic order, or give one to a crystal that really has none.", "With a U, an order of the d orbitals can distort a crystal far more than it really does."], "caution": "The crystal's structure or ground state is in some doubt; see the notes after the results.", "structure": {"cell": {"a": 9.066, "b": 9.193, "c": 6.356, "beta": 91.8}, "sites": [["Ca", "4e", 0, 0.1115, 0.25], ["Ca", "8f", 0.1822, 0.4302, 0.3834], ["Co", "4e", 0, 0.7429, 0.25], ["Ir", "4c", 0.25, 0.25, 0], ["O", "8f", 0.0539, 0.3524, 0.0366], ["O", "8f", 0.1231, 0.0822, 0.91], ["O", "8f", 0.2331, 0.3208, 0.7044]], "relaxed_in": "r²SCAN+U (U = 2.3 eV on Co)", "starting_structure": "a calculated one from the Materials Cloud three-dimensional crystals database, as copied in the data set Massive Atomic Diversity"}, "values": {"mean_charges_e": {"Ca": 1.59, "Co": 1.31, "Ir": 1.6, "O": -1.28}, "mean_basin_volumes_Å3": {"Ca": 11.4, "Co": 10.5, "Ir": 11.4, "O": 12.7}}, "ground_state": {"method": "r²SCAN+U", "program": "our DFT code", "energy_above_hull_meV_per_atom": 28, "magnetic_order": "antiferromagnetic", "kind_of_order_is_decided_in_this_method": false}, "notes_on_the_results": {"notes": ["The remaining notes are on the crystal's structure and ground state.", "The crystal's relaxation began in space group R-3c with 22 atoms in the primitive cell, and didn't keep that symmetry.", "The magnetic order is undecided, since the lowest states are too close to rank with confidence.", "The gap depends on the order: in r²SCAN+U and on the same k-points, another state, with a net moment of 4.0 μB per formula unit, has a gap that is 0.07 eV narrower.", "The ground state's band edges weren't searched for again with spin–orbit coupling, so its gap with that may be too wide.", "The crystal has moments on Ir, which has no U, and in our tests on such compounds the gap in r²SCAN+U was typically a third of HSE06's."]}, "run_times": {"this_property": ["Our DFT code, r²SCAN+U single point with Bader charges (44 atoms, 72 k-points, spin-polarised): 97 s on 16 vCPUs (AMD EPYC)."]}}